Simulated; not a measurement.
{"formula": "La2CoGa2", "space_group": "P-1", "property": "relaxed structure and formation energy", "method": {"name": "r²SCAN", "program": "dft", "known_error": "On magnetic metals in our tests, it missed measured formation enthalpies by 0.08 eV per atom and volumes by 2% on average. Its competing phases and elements may have used any of our builds. Put on one zero, their energies agreed within 0.13 meV per atom in nine of ten, but about one magnetic run in fifty ended in another state."}, "notes": ["A learned potential took the relaxation's first steps, and DFT finished it. No distortion of lower symmetry was looked for, except any that an order of spins or orbitals brings, so the crystal may be unstable against one.", "The hull is built from a list of measured and predicted phases of these elements, in the same method. Most of those were relaxed by a learned potential and then loosely by DFT, which in a few left the potential's cell as it was.", "In our tests the cohesive energies of 22 transition metals missed by 0.4 eV per atom on average, and a compound carries its elements' errors in proportion.", "The states at the Fermi level are averaged over about 0.1 eV.", "A label such as La1 counts that element's sites, in the structure's order.", "The formation energy is relative to double hcp La, ferromagnetic fcc Co (lower in r²SCAN than its usual form) and α-Ga.", "Our list of phases has no other structure of this formula, so none was compared.", "r²SCAN puts the magnetic metals Cr, Fe and Co too low in energy beside many of their compounds, so one that has been made can seem unstable, most of all where that element is among its competing phases. In our tests, the formation energies of CoSb, Co₂P, Zr₂Co, HfCo₂, FeGe, FeSi and Cr₃Si lay about 0.1 to 0.2 eV per atom above measured ones, but those of Pt's alloys with Cr or Fe (CrPt₃, FePt, FePt₃ and Fe₃Pt) lay about as far below.", "r²SCAN can give a metal moments that are too large, or that the real one lacks, and can choose the wrong order."], "caution": "Some of these results are doubtful; see the notes after them.", "structure": {"cell": {"a": 6.279, "b": 7.355, "c": 11.024, "alpha": 80.19, "beta": 83.44, "gamma": 72.72}, "sites": [["La", "2i", 0.1668, 0.049, 0.1185], ["La", "2i", 0.2043, 0.5475, 0.1123], ["La", "2i", 0.3014, 0.6361, 0.6474], ["La", "2i", 0.3018, 0.141, 0.6361], ["Co", "2i", 0.3337, 0.2142, 0.2974], ["Co", "2i", 0.339, 0.7186, 0.2971], ["Ga", "2i", 0.1433, 0.9848, 0.4088], ["Ga", "2i", 0.1453, 0.4893, 0.4055], ["Ga", "2i", 0.3735, 0.2747, 0.8853], ["Ga", "2i", 0.3888, 0.8426, 0.8862]], "relaxed_in": "r²SCAN", "before_relaxation": {"source": "a calculated one from the Alexandria database", "space_group": "C2/m", "cell": {"a": 11.861, "b": 3.721, "c": 12.064, "beta": 117.22}, "sites": [["La", "4i", 0.0958, 0, 0.3802], ["La", "4i", 0.2752, 0, 0.8569], ["Co", "4i", 0.4335, 0, 0.2032], ["Ga", "4i", 0.0281, 0, 0.9089], ["Ga", "4i", 0.3818, 0, 0.3872]]}}, "values": {"formation_energy_eV_per_atom": -0.442, "energy_above_hull_meV_per_atom": 110, "cohesive_energy_eV_per_atom": 4.1, "band_gap_eV": 0.0, "states_at_fermi_level_per_eV_per_atom": 0.56, "unenhanced_sommerfeld_coefficient_mJ_per_K2_per_mol_of_atoms": 1.31, "density_g_per_cm3": 6.62, "volume_Å3_per_atom": 23.9, "magnetic_order": "ferromagnetic", "net_moment_μB_per_formula_unit": 0.79, "dimensions_of_bonding": 3, "is_polar": false, "nearest_neighbours_Å": {"Co–Ga": 2.43, "La–Co": 2.87}, "neighbours": {"La1": "2 Co at 2.87 and 2.92 Å, 6 Ga at 3.11 to 3.34 Å and 4 La at 3.64 to 3.92 Å", "La2": "2 Co at 2.88 and 2.89 Å (80° apart), 6 Ga at 3.18 to 3.47 Å and 7 La at 3.64 to 4.28 Å", "La3": "2 Co at 2.92 and 2.98 Å (78° apart), 7 Ga at 3.33 to 3.42 Å and 2 La at 3.66 and 3.70 Å", "La4": "3 Co (1 at 2.95, 1 at 2.96 and 1 at 3.67 Å), 7 Ga at 3.19 to 3.33 Å and 2 La at 3.66 and 3.70 Å", "Co1": "3 Ga (1 at 2.44, 1 at 2.45 and 1 at 2.52 Å), 5 La (4 at 2.88 to 2.98 and 1 at 3.67 Å) and 2 Co at 3.64 and 3.72 Å", "Co2": "3 Ga (1 at 2.43, 1 at 2.44 and 1 at 2.55 Å) and 4 La at 2.87 to 2.95 Å", "Ga1 and Ga2": "2 Co at 2.43 to 2.45 Å, 1 Ga at 2.53 to 2.60 Å and 6 La at 3.15 to 3.38 Å", "Ga3 and Ga4": "1 Co at 2.52 to 2.55 Å, 2 Ga at 2.94 to 3.15 Å and 7 La at 3.11 to 3.47 Å"}, "lowest_mixture_of_other_formulas": [{"formula": "LaGa", "space_group": "Cmcm", "share_of_atoms": 0.8, "formation_energy_eV_per_atom": -0.69, "structure_is_from": "the Materials Project"}, {"formula": "Co", "share_of_atoms": 0.2}], "energy_above_that_mixture_meV_per_atom": 110}, "notes_on_the_results": {"notes": ["Opposed spins lay about as low or lower in the rougher runs, and that order may not have been relaxed in the structure by which parallel spins then gained, so the kind of order isn't decided.", "The crystal's relaxation began in space group C2/m with 10 atoms in the primitive cell, and didn't keep that symmetry."]}, "run_times": {"relaxation_and_ground_state": ["The learned potential PET-OMat, first guess at the structure, which DFT may not use (10 atoms): 9 s on 4 vCPUs (AMD EPYC).", "r²SCAN single point, 2 runs (10 atoms): 24 s (240 k-points, light settings) and 25 s (40 k-points, spin-polarised) on 4 vCPUs (AMD EPYC).", "r²SCAN single point, 22 runs: from 16 s (10 atoms, 240 k-points, spin-polarised, light settings) to 4.9 min (20 atoms, 320 k-points, spin-polarised) on 16 vCPUs (AMD EPYC), summing to 22 min.", "r²SCAN relaxation, 4 runs: from 12 s (10 atoms, 180 k-points, 4 steps) to 4.9 min (20 atoms, 320 k-points, spin-polarised, 5 steps) on 16 vCPUs (AMD EPYC), summing to 9.1 min.", "r²SCAN single point, 4 runs (spin-polarised): from 2.4 min (20 atoms, 192 k-points) to 17 min (40 atoms, 160 k-points) on 16 vCPUs, summing to 33 min.", "r²SCAN single point, 10 runs (spin-polarised): from 1.9 min (20 atoms, 144 k-points, light settings) to 12 min (20 atoms, 240 k-points) on 4 vCPUs (Intel Xeon), summing to 42 min.", "r²SCAN single point (40 atoms, 160 k-points, spin-polarised): 12 min on 32 vCPUs (Intel Xeon).", "r²SCAN relaxation, 5 runs (spin-polarised): from 41 s (20 atoms, 80 k-points, 4 steps) to 8.6 min (40 atoms, 45 k-points, 6 steps) on 16 vCPUs (Intel Xeon), summing to 26 min.", "r²SCAN single point with band energies (20 atoms, 192 k-points, bands at 292 k-points, spin-polarised): 4.4 min on 16 vCPUs (Intel Xeon).", "Together these used 35 vCPU-hours."]}}